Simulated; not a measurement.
{"formula": "BiSc2RuO8", "space_group": "Cmmm", "property": "refractive index and optical absorption", "method": {"name": "r²SCAN by independent particles, moved to HSE06's gap, without excitons, local fields, phonons or spin–orbit coupling", "program": "dft", "known_error": "We have no test on magnets, and in our tests on 54 other crystals with direct gaps over 1.2 eV, it missed the refractive index measured below the gap by 3% on average."}, "notes": ["Spin–orbit coupling, which is left out, may change the gap and this spectrum.", "The onsets share the error of HSE06's gap. In our one test on a magnet of a 4d or 5d metal HSE06's gap was about 2 eV wider than the measured one, and in 44 magnetic insulators of 3d metals it missed by 0.7 eV on average.", "The remaining notes are on the crystal's structure and ground state.", "The magnetic orders were compared without spin–orbit coupling, which is strong on Ru, and can change which is lowest.", "r²SCAN can choose the wrong magnetic order, or give one to a crystal that really has none."], "caution": "Some of these results are doubtful; see the notes after them.", "values": {"refractive_index_at_long_wavelengths": 2.69, "electronic_permittivity": 7.22, "refractive_index_at_589_nm": 2.98, "refractive_index_at_589_nm_by_polarisation": {"along a": 3.08, "along b": 2.45, "along c": 3.35}, "birefringence_at_long_wavelengths": 0.607, "birefringence_at_589_nm": 0.896, "abbe_number": null, "onset_of_direct_absorption_at_1_per_μm_eV": 1.56, "onset_above_band_gap_eV": 0.0, "onset_of_direct_absorption_at_10_per_μm_eV": 2.46, "direct_absorption_at_589_nm_per_μm": 2.9, "efficiency_of_an_ideal_solar_cell_0.5_μm_thick_by_direct_absorption_percent": 30.4}, "structure": {"cell": {"a": 6.676, "b": 6.806, "c": 6.426}, "sites": [["Bi", "2a", 0, 0, 0], ["Sc", "4l", 0, 0.5, 0.2516], ["Ru", "2d", 0, 0, 0.5], ["O", "4g", 0.3123, 0, 0], ["O", "4h", 0.2811, 0, 0.5], ["O", "8n", 0, 0.1908, 0.2702]], "relaxed_in": "r²SCAN", "starting_structure": "a calculated one from the Alexandria database"}, "ground_state": {"method": "r²SCAN", "program": "dft", "energy_above_hull_meV_per_atom": 37, "magnetic_order": "antiferromagnetic"}, "notes_on_the_results": {"notes": ["Every transition is moved up by 1.16 eV, which makes the least direct gap 1.56 eV, as in HSE06. That is also its band gap.", "The transition across r²SCAN's least direct gap is forbidden or nearly so: its Kane energy 2|p|²/m is under 0.01 eV. No transition at that point up to 3.0 eV higher has a mean Kane energy of 1 eV.", "Up to 9 eV, the mean ε₂, smoothed, has peaks of 1.7 at 1.7 eV, 11 at 3.1 eV, 7.3 at 3.9 eV and 6.5 at 7.6 eV.", "Light of 589 nm lies above the direct gap, so the index there is the real part of a complex one, which we haven't tested and which can change fast with the wavelength. The mean index rises by 0.2922 from 656 to 486 nm, for an Abbe number of 6.8, which doesn't count, since the crystal absorbs at or near those wavelengths.", "Sunlight (AM1.5G) offers 26.9 mA/cm² above the band gap of 1.56 eV, of which a film 500 nm thick on a mirror, with no reflection at its front, absorbs 26.1. With only the radiative loss of a perfect absorber with that gap, a film's efficiency would be 30.4%. That is as uncertain as the absorption near the edge.", "The shift exceeds the gap that it corrects, so the strength of the absorption near the edge is uncertain. Where that absorption is strong, the index is uncertain too, even at long wavelengths. In a magnet one shift for all transitions is crude, and those within an ion's own shell, which colour many such crystals, are missing. With Bi, spin–orbit coupling could lower the edge by anything from almost nothing to about 1.2 eV, depending on which states form it. If p, d or f levels of Bi form a band edge, spin–orbit coupling mixes them, which can brighten a weak or forbidden transition, though not one that parity forbids.", "HSE06 can hold up moments and open a false gap in a compound of a 4d or 5d metal that is really a metal, as many ruthenates and molybdates are.", "The remaining notes are on the crystal's structure and ground state.", "Without a U, the gap in r²SCAN of a compound with moments on an open d shell can be several times too narrow."]}, "run_times": {"this_property": ["HSE06 single point with band energies (24 atoms, 3×3×3 k-mesh, bands at 10 k-points, spin-polarised): 1.7 min on 16 vCPUs (AMD EPYC).", "r²SCAN single point with independent-particle optics, 2 runs (24 atoms, 384 k-points, spin-polarised): 74 s (1 k-point for the optics, 58 empty bands) and 19 min (96 empty bands) on 16 vCPUs (AMD EPYC).", "Together these used 5.9 vCPU-hours."]}}